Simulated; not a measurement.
{"material": "amorphous Zn₃₇Al₃₆Si₂₇ oxide", "family": "silicate glasses and oxynitrides", "design": {"base": "Al", "second": "Si", "second_percent": 27, "third": "Zn", "third_percent": 37, "fourth": null, "fourth_percent": 0, "nitrogen": 0}, "nominal_atomic_percent": {"Al": 14.69, "O": 59.18, "Si": 11.02, "Zn": 15.1}, "method": "The learned potential PET-MAD-S 1.6 cooled 6 melts of about 100 atoms (starting temperature 3700 to 4300 K) at 82 to 96 K/ps, with its pressure corrected to DFT's, to 45% of their starting temperature, and then to 300 K in a few ps. r²SCAN+rVV10 then relaxed each glass's atoms and volume at 0 K. Springs kept the hot anions from pairing. So fast a quench leaves more disorder than a real glass has, and the composition may really crystallise or unmix. VASP then calculated the cells in r²SCAN+rVV10 at one k-point, without spin. A cell counts as relaxed if no force is over 0.15 eV/Å. A learned potential proposes how the ions follow a strain or a field, and directions in which it slides are pinned. That can leave one cell's modulus a fifth too high. The moduli are Voigt's averages, an upper bound. Neighbours are counted within 1.32 times the cation's usual distance to its three nearest anions, and their means are over the cations. The mean bond length averages each kind of bond's median. The formation energy is from the elements' crystals and molecules, whose runs had their own cutoff and k-meshes, with no correction. The electrons' responses are plain r²SCAN's. The spectrum is of independent electrons on a finer mesh, with the empty bands raised by HSE06's shift. Tauc's line is fitted where α is 30,000 to 200,000 per cm, and no gap is given where it ends well below the cells' lowest transitions. The index is at 633 nm, from ε∞ in a finite field, with that spectrum's dispersion.", "check_against_measurements": {"summary": "Against measurements on dense films and bulk glasses of oxides and oxynitrides, this method's mean error, and its root-mean-square error in a change, were: density 1% low and 5% (45 cases); Young's modulus 18% low and 21% (29 cases); index 1% high and 3% (34 cases); dielectric constant κ 3% low and 37% (76 cases); Tauc gap 13% low and 23% (31 cases, and 1 with no value). Over amorphous materials of all sorts, they were 1% high and 2% for 50 bond lengths, and 1% high and 13% for 53 coordination numbers. No formation energy or thermal conductivity was compared.", "properties": {"density": {"bar": "met", "least_change_taken_as_resolved": "12%"}, "Young's modulus": {"bar": "missed, with an error in a change of 21% (23% among films), against a bar of 11% and 64% for predicting no change", "least_change_taken_as_resolved": "26%"}, "refractive index": {"bar": "missed, with an error in a change of 4.1% among films, against a bar of 3.5% and 19% for predicting no change", "least_change_taken_as_resolved": "7%"}, "dielectric constant κ": {"bar": "missed, with an error in a change of 37% (45% among films), against a bar of 15% and 90% for predicting no change", "least_change_taken_as_resolved": "45%"}, "Tauc gap": {"bar": "missed, with an error in a change of 23%, against a bar of 9% and 39% for predicting no change", "least_change_taken_as_resolved": "26%"}, "mean bond length": {"bar": "missed, with an error in a change of 2.7% among films, against a bar of 2% and 22% for predicting no change", "least_change_taken_as_resolved": "4%"}, "mean coordination number": {"bar": "missed, with an error in a change of 13% (15% among films), against a bar of 10% and 69% for predicting no change", "least_change_taken_as_resolved": "17%"}}}, "density_g_per_cm3": {"mean": 3.578, "standard_error": 0.048, "cells": 6}, "youngs_modulus_gpa": {"mean": 94.935, "standard_error": 4.463, "cells": 6}, "refractive_index": {"mean": 1.687, "standard_error": 0.007, "cells": 4}, "static_dielectric_constant": {"mean": 8.231, "standard_error": 0.172, "cells": 4}, "mean_coordination": {"mean": 4.205, "standard_error": 0.032, "cells": 6}, "mean_bond_length_angstrom": {"mean": 1.826, "standard_error": 0.002, "cells": 6}, "formation_energy_ev_per_atom": {"mean": -2.625, "standard_error": 0.008, "cells": 6}, "reuss_lower_bound_on_youngs_modulus_gpa": 85.924, "neighbours": {"Al": {"O": {"number": 4.307, "median_distance_angstrom": 1.783}}, "O": {"Al": {"number": 1.071, "median_distance_angstrom": 1.783}, "Si": {"number": 0.746, "median_distance_angstrom": 1.633}, "Zn": {"number": 1.082, "median_distance_angstrom": 2.001}}, "Si": {"O": {"number": 4.0, "median_distance_angstrom": 1.633}}, "Zn": {"O": {"number": 4.256, "median_distance_angstrom": 2.001}}}, "notes_on_the_results": {"remarks": ["HSE06's highest filled and lowest empty levels at Γ, which may be a defect's, lie 4.54, 4.08, 4.55, 4.48 eV apart in the cells. It puts the six levels on each side of the gap 1.31 eV further apart, on average, than r²SCAN does.", "No Tauc gap is given, since the fitted line ends below the cells' lowest transitions.", "The cells' own indices are 1.686, 1.690, 1.703, 1.668, and those cells' mean density is 3.599 g/cm³."]}, "run_times": ["melt and quench on the learned potential PET-MAD-S 1.6 (with VASP's single points, to correct its pressure), 4 runs (98 atoms): 1,935 to 3,551 s each on 16 vCPUs (AMD EPYC, Intel Xeon).", "r²SCAN+rVV10 relaxation in VASP, 6 runs (98 to 103 atoms): 516 to 2,294 s each on 16 vCPUs (AMD EPYC, Intel Xeon).", "r²SCAN response to a field in VASP, 4 runs (98 to 103 atoms): 818 to 1,632 s each on 16 vCPUs (AMD EPYC, Intel Xeon).", "r²SCAN+rVV10 force constants in VASP, 4 runs (98 to 103 atoms): 953 to 1,643 s each on 16 vCPUs (AMD EPYC, Intel Xeon).", "r²SCAN+rVV10 elastic constants in VASP, 6 runs (98 to 103 atoms): 1,552 to 3,150 s each on 16 vCPUs (AMD EPYC, Intel Xeon).", "HSE06 levels in VASP, 4 runs (98 to 103 atoms): 154 to 242 s each on 16 vCPUs (AMD EPYC, Intel Xeon).", "r²SCAN optical spectrum in VASP, 4 runs (98 to 103 atoms): 708 to 1,577 s each on 16 vCPUs (AMD EPYC, Intel Xeon).", "melt and quench on the learned potential PET-MAD-S 1.6 (with VASP's single points, to correct its pressure), 2 runs (103 atoms): 8,994 to 9,044 s each on 4 vCPUs (AMD EPYC)."]}